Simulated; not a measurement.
{"formula": "Cu2HgSnS4", "space_group": "I-42m", "property": "point defect", "of": {"defect": "Mn on Sn's site"}, "method": {"name": "HSE06 supercell at one k-point, with the atoms held where r²SCAN left them after a search in PBEsol, and corrected for its size", "program": "VASP 6.6.1, with our DFT code for the band gap and the permittivities, our DFT code for the step to the valence-band top, and pydefect 0.10.1 for the correction", "known_error": "Twelve levels of V to Ni in five semiconductors, none an oxide or halide, lay 0.2 eV too near the valence band on average and up to 0.75; those tests had no host whose gap r²SCAN closes. Any check of this hybrid's levels against measurement, here or in the notes, used r²SCAN's step from the supercell's highest filled level to the valence-band top. None was repeated with the hybrid's own step, which is used here. That step is calculated in our DFT code, and is taken to be the same in VASP."}, "notes": ["Charges from +3 to −3 were calculated, in a supercell of 48 atoms whose images lie 10.4 Å apart. There, at one mean-value k-point, away from Γ, VASP relaxed 37 defect structures with PBEsol, and then, with r²SCAN, the best at each charge that the defect held. A relaxation stops, often at its first step in the second functional, once it is predicted to gain under 4 meV more in the first or 8 meV in the second, and that gain is counted. One that runs out of steps may have up to 50 meV left. The size correction (after Kumagai and Oba) uses a static permittivity of 18.3 to 18.4 by axis, from our DFT code's perturbation theory with r²SCAN. That functional gives this crystal next to no gap, so the permittivity is a rough one, from a coarse k-mesh that avoids the points of high symmetry.", "Only the nearest neighbours are listed, so longer bonds may be left out.", "The remaining notes are on the crystal's structure and ground state.", "r²SCAN puts Cu's and Ag's filled d levels too high, so such a compound's gap is typically 0.6 to 1.1 eV too narrow, and can close."], "caution": "Some of these results are doubtful; see the notes after them.", "structure": {"cell": {"a": 5.587, "c": 10.934}, "sites": [["Cu", "4d", 0, 0.5, 0.25], ["Hg", "2a", 0, 0, 0], ["Sn", "2b", 0, 0, 0.5], ["S", "8i", 0.2399, 0.2399, 0.3588]], "relaxed_in": "r²SCAN", "starting_structure": "a calculated one from the Materials Project"}, "values": {"host_band_gap_eV": 0.69, "stable_charges": [0, -1, -2], "transition_levels": [{"charges": "0/-1", "above_valence_band_eV": null, "below_conduction_band_eV": null}, {"charges": "-1/-2", "above_valence_band_eV": 0.5, "below_conduction_band_eV": 0.19}]}, "ground_state": {"method": "r²SCAN", "program": "our DFT code", "energy_above_hull_meV_per_atom": 6, "magnetic_order": "none"}, "notes_on_the_results": {"notes": ["VASP then ran HSE06 on four of the defect's structures and on the perfect cell, with the atoms held. Those are the states that were stable in r²SCAN or might become so, and the hybrid hasn't tested any other charge. The valence-band top is the perfect cell's highest level, moved by HSE06's own step from its k-point to the true top, and the gap of 0.7 eV is HSE06's by our DFT code. Spin–orbit coupling is left out, and may narrow that gap by up to a few tenths of an eV. The step from the perfect cell's highest filled level to the valence-band top is 0.23 eV, by two HSE06 runs in our DFT code on r²SCAN's structures: the perfect supercell at its one k-point, and the crystal's own cell on a k-mesh. Having only one k-point shifts that level, usually downwards through the exact exchange, and counting the step from it cancels that error.", "A carrier that is widely spread in r²SCAN isn't shown to be localised in the hybrid. In so small a cell its exchange with itself and the size correction then make its level too deep, so that isn't settled. In our tests such acceptors came out 0.15 to 0.35 eV deeper than measured.", "As the Fermi level rises through the gap, the defect's charge goes from 0 to −1, then −2. (0/−1) isn't settled, and came out 0.16 eV above the valence-band top and 0.53 eV below the conduction-band bottom. (−1/−2) lies 0.50 eV above the valence-band top and 0.19 eV below the conduction-band bottom. No positive state was found to be stable in the gap (though the crossing (+1/0) lies only 0.24 eV inside the valence band).", "Counting from the valence-band top, the study from r²SCAN's energies, in the same gap, has (0/−2) at 0.52 eV. Not all of that study's levels are settled.", "At a charge of 0, with three unpaired electrons and 75% of the atoms' spin on one Mn, it has 4 S at 2.32 to 2.35 Å, where Sn had 4 S at 2.44 Å. At a charge of −1, with four unpaired electrons and 87% of the atoms' spin on one Mn, it has 4 S at 2.35 to 2.38 Å, where Sn had 4 S at 2.44 Å. At a charge of −2, with five unpaired electrons and 96% of the atoms' spin on one Mn, it has 4 S at 2.40 Å, where Sn had 4 S at 2.44 Å.", "Where Mn has a partly filled d or f shell, its levels are less sure, since its structures and spins are r²SCAN's, and a hybrid too can misplace such a shell. That near the conduction-band bottom, and at so high a charge, (−1/−2) may not lie in the gap at all, given the error of the correction for the cell's size."]}, "run_times": {"this_property": ["Our DFT code, r²SCAN single point (8 atoms, 75 k-points): 6 s on 4 vCPUs (AMD EPYC).", "Our DFT code, HSE06 single point with band energies, 2 runs (8 atoms, 5×5×5 k-mesh): 45 s (bands at 1 k-point) and 64 s (bands at 3 k-points) on 16 vCPUs (AMD EPYC).", "Our DFT code, HSE06 single point (8 atoms, 5×5×5 k-mesh): 38 s on 16 vCPUs (AMD EPYC).", "Our DFT code, r²SCAN single point with band energies (8 atoms, 147 k-points, bands at 4 k-points): 13 s on 4 vCPUs (Intel Xeon).", "Our DFT code, r²SCAN DFPT permittivity and Born charges with their ground state (8 atoms, 75 k-points): 9.5 min on 4 vCPUs (AMD EPYC).", "Our DFT code, r²SCAN DFPT Γ-point phonons with their ground state (8 atoms, 75 k-points): 7.8 min on 16 vCPUs (AMD EPYC).", "pydefect, finite-size charge corrections, 41 runs: 2 to 3 s each on 4 vCPUs (AMD EPYC), summing to 87 s.", "Our DFT code, HSE06 single point of the perfect supercell for the step to the valence-band top (48 atoms, 1 k-point): 40 s on 16 vCPUs (Intel Xeon).", "Our DFT code, HSE06 single point with band edges for the step to the valence-band top (8 atoms, 125 k-points): 13 s on 16 vCPUs (Intel Xeon).", "Its runs, timed or not, include those on the perfect crystal, and the semilocal search for the defect's structures."]}}